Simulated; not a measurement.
{"formula": "WRh", "space_group": "Pmma", "property": "relaxed structure and formation energy", "method": {"name": "r²SCAN", "program": "our DFT code", "known_error": "On alloys and other crystals with few anions or none in our tests, it missed measured formation enthalpies by 0.05 eV per atom and volumes by 1.5% on average. Its competing phases and elements may have used any of our builds. Put on one zero, their energies agreed within 0.13 meV per atom in nine of ten, but about one magnetic run in fifty ended in another state."}, "notes": ["A learned potential took the relaxation's first steps, and DFT finished it. No distortion of lower symmetry was looked for, except any that an order of spins or orbitals brings, so the crystal may be unstable against one.", "The values with spin–orbit coupling rest on a further run, with no atom moved. All the others leave it out. In our tests on six compounds, our DFT code and VASP differed by 0.01 eV per atom on average in the coupling's effect on the formation energy.", "The hull is built from a list of measured and predicted phases of these elements, in the same method. Most of those were relaxed by a learned potential and then loosely by DFT, which in a few left the potential's cell as it was.", "In our tests the cohesive energies of 22 transition metals missed by 0.4 eV per atom on average, and a compound carries its elements' errors in proportion.", "The states at the Fermi level are averaged over about 0.1 eV.", "The formation energy is relative to bcc W and fcc Rh.", "Our list of phases has no other structure of this formula, so none was compared."], "values": {"formation_energy_eV_per_atom": -0.143, "energy_above_hull_meV_per_atom": 55, "cohesive_energy_eV_per_atom": 6.85, "band_gap_eV": 0.0, "states_at_fermi_level_per_eV_per_atom": 0.69, "unenhanced_sommerfeld_coefficient_mJ_per_K2_per_mol_of_atoms": 1.62, "density_g_per_cm3": 16.29, "volume_Å3_per_atom": 14.62, "magnetic_order": "none", "formation_energy_with_spin_orbit_eV_per_atom": -0.129, "band_gap_with_spin_orbit_eV": 0.0, "states_at_fermi_level_with_spin_orbit_per_eV_per_atom": 0.68, "dimensions_of_bonding": 3, "is_polar": false, "nearest_neighbours_Å": {"W–Rh": 2.71}, "neighbours": {"W": "8 Rh (4 at 2.71, 2 at 2.76 and 2 at 2.78 Å) and 4 W (2 at 2.74 and 2 at 2.77 Å) [anticuboctahedron]", "Rh": "8 W (4 at 2.71, 2 at 2.76 and 2 at 2.78 Å) and 4 Rh (2 at 2.74 and 2 at 2.78 Å) [anticuboctahedron]"}, "lowest_mixture_of_other_formulas": [{"formula": "WRh2", "space_group": "Pnma", "share_of_atoms": 0.75, "formation_energy_eV_per_atom": -0.264, "structure_is_from": "Alexandria"}, {"formula": "W", "share_of_atoms": 0.25}], "energy_above_that_mixture_meV_per_atom": 55}, "measured": ["Measured on RhW (phase not stated): band gap 0 eV (a metal, no gap)."], "structure": {"cell": {"a": 4.428, "b": 2.743, "c": 4.813}, "sites": [["W", "2e", 0.25, 0, 0.1727], ["Rh", "2f", 0.25, 0.5, 0.6745]], "relaxed_in": "r²SCAN", "before_relaxation": {"source": "a calculated one, made by putting other elements into a structure from the Materials Project or the Crystallography Open Database and relaxing it with the learned potential PET-OMat", "space_group": "Pmma", "cell": {"a": 4.453, "b": 2.775, "c": 4.833}, "sites": [["W", "2e", 0.25, 0, 0.1735], ["Rh", "2f", 0.25, 0.5, 0.676]]}}, "notes_on_the_results": {"notes": ["The relaxed crystal is itself among the listed phases, one built by analogy with a form of MoRh.", "No lower state came from starting with parallel or opposed spins."]}, "run_times": {"relaxation_and_ground_state": ["The learned potential PET-MAD, first guess at the structure, which DFT may not use (4 atoms): 11 s on 4 vCPUs (Intel Xeon).", "Our DFT code, r²SCAN single point, 12 runs: from 4 s (4 atoms, 160 k-points, spin-polarised) to 18 s (8 atoms, 256 k-points, spin-polarised, light settings) on 4 vCPUs, summing to 1.9 min.", "Our DFT code, r²SCAN relaxation (4 atoms, 648 k-points, 5 steps): 10 s on 4 vCPUs (Intel Xeon 6975P-C).", "Our DFT code, r²SCAN relaxation (4 atoms, 3,520 k-points, 5 steps): 13 s on 16 vCPUs (AMD EPYC).", "Our DFT code, r²SCAN single point with band energies (4 atoms, 672 k-points, bands at 569 k-points): 4 s on 16 vCPUs (AMD EPYC).", "Our DFT code, r²SCAN single point with density of states (4 atoms, 2,592 k-points): 21 s on 4 vCPUs (Intel Xeon Platinum 8259CL).", "Our DFT code, r²SCAN+SOC single point with density of states (4 atoms, 2,592 k-points): 53 s on 4 vCPUs (Intel Xeon).", "Together these used 18 vCPU-minutes."]}}